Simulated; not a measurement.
{"material": "amorphous C₇₆Si₁₄O₁₀ at 2.637 g/cm³", "nominal_atomic_percent": {"C": 76.0, "O": 10.0, "Si": 14.0}, "how_its_cells_were_made": "Learned potentials (NEPs) cooled 6 melts of about 100 atoms (starting temperature 4600 to 5200 K) at 40 to 700 K/ps, at the stated density. Of several coolings of each, the amorphous one of lowest energy was annealed by the learned potential PET-MAD. The amorphous ones were 4 from NEP89. VASP, in r²SCAN+rVV10 without spin, then relaxed each glass's atoms at 0 K. Springs hindered gas molecules from forming while it was hot, and O from bonding to C or H. The density is an input. So fast a quench leaves far more dangling bonds than a real film has, and the composition may really crystallise or unmix.", "cells": 4, "density": {"method": "It's an input.", "g_per_cm3": 2.64}, "pressure": {"method": "The static pressure at that density, in r²SCAN+rVV10 by our DFT code.", "known_error": "It was within 1.5 GPa of VASP's in 19 films. It depends on the quench, and isn't a prediction of a deposited film's stress.", "gpa": 2.2}, "thermal_conductivity": {"method": "Calculated by the harmonic theory of Allen and Feldman, in r²SCAN+rVV10 without spin, by our plane-wave PAW DFT code. That relaxed each cell's atoms again at its volume, to 0.003 eV/Å, and found its force constants by perturbation theory, at 500 eV and the k-point (¼, ¼, ¼). They were interpolated to 4×4×4 wavevectors. The long-ranged forces of the Born charges are left out in every cell, where the filled and empty levels at that k-point, which may be a defect's, lie within 0.5 eV, and the levels there are smeared by 0.05 eV. A mode's diffusivity sums its couplings to the others by the heat flux, and we gave that sum's delta function a Gaussian's standard deviation of 2.4 meV, which is four spacings of the lower half of the modes. The modes have Bose–Einstein statistics, and the structure is frozen at every temperature. Anharmonicity, the long free paths of sound waves, any electrons' heat and a film's interfaces are left out.", "known_error": "It failed its check, and can read far too low. For 17 films of silicon nitride, silicon and carbon at room temperature, it gave a median 0.7 of the measured value, and 0.4 to 1.0 for eight in ten. It told them apart no better than one constant does. Hydrogenated silicon came out at a third of the measured value, and a bulk diamond-like carbon at under a tenth. Three carbon films read 0.8 to 1.5 at room temperature, and 0.4 to 0.9 at 100 K.", "numerical_tests": "In tests on ten networks' cells, more k-points moved the value at 300 K by 1% or less, and the Born charges' forces by up to 3%. Twice the atoms raised silicon's by 11%. VASP's force constants, with our own sum, agreed within about 1% in one cell.", "cautions": ["Some of these results are doubtful; see the notes after them."], "at_300_k_w_per_m_k": 1.45, "its_standard_error_over_the_cells": 0.08, "by_cell_at_300_k_w_per_m_k": {"1": 1.55, "2": 1.61, "3": 1.33, "4": 1.32}, "thermal_diffusivity_at_300_k_mm2_per_s": 0.747, "by_temperature_w_per_m_k": {"100 K": 0.403, "150 K": 0.713, "200 K": 1.0, "250 K": 1.25, "300 K": 1.45, "400 K": 1.76, "500 K": 1.95, "600 K": 2.09}, "notes_on_the_results": {"cautions": ["In every cell, halving or doubling the Gaussian changes the value at 100 K by 13 to 18%."]}}, "minimum_thermal_conductivity": {"method": "Cahill and Pohl's formula, for comparison, with the speeds of sound from Voigt's averages of VASP's r²SCAN+rVV10 elastic constants. For those a learned potential proposed how the ions follow a strain.", "known_error": "For 17 films, the value at 300 K was a median 0.75 of the measured one, and 0.55 to 1.5 for eight in ten. It told them apart no better than one constant does.", "longitudinal_and_transverse_speeds_km_per_s": [11.1, 6.58], "at_300_k_w_per_m_k": 1.8, "at_high_temperature_w_per_m_k": 3.1}, "thermodynamics": {"method": "Our harmonic sums over the same r²SCAN+rVV10 modes of our DFT code, at constant volume.", "known_error": "They weren't checked against measurements. They leave out anharmonicity, expansion, the glass transition and the configurational entropy.", "heat_capacity_j_per_g_k": {"100 K": 0.154, "150 K": 0.303, "200 K": 0.457, "250 K": 0.604, "300 K": 0.738, "400 K": 0.962, "500 K": 1.13, "600 K": 1.26}, "vibrational_entropy_at_300_k_j_per_k_and_mole_of_atoms": 7.46, "zero_point_energy_mev_per_atom": 144.0}, "vibrations": {"method": "Our sums over the same harmonic r²SCAN+rVV10 modes and Allen–Feldman diffusivities of our DFT code, with the cells pooled. A participation ratio is 1 where all atoms share a mode's energy equally.", "known_error": "They weren't checked against measurements. In four cells of various glasses, VASP's wavenumbers agreed within about 5 cm⁻¹ (root mean square). So small a cell describes the lowest band poorly, and overstates a localised mode's participation ratio.", "columns": ["per cent of the modes", "their mean diffusivity in mm²/s", "per cent of the conductivity at 300 K", "their mean participation ratio at Γ"], "by_wavenumber_per_cm": {"0 to 100": [0.8, 2.297, 5.5, 0.09], "100 to 200": [4.9, 0.955, 13.7, 0.27], "200 to 300": [7.3, 0.865, 17.2, 0.34], "300 to 400": [8.8, 0.805, 17.2, 0.39], "400 to 500": [9.0, 0.735, 14.1, 0.44], "500 to 600": [8.0, 0.711, 10.1, 0.46], "600 to 700": [8.9, 0.685, 8.8, 0.45], "700 to 800": [9.0, 0.56, 5.9, 0.44], "800 to 900": [7.0, 0.512, 3.2, 0.31], "900 to 1000": [5.8, 0.46, 1.8, 0.23], "1000 to 1100": [5.8, 0.387, 1.2, 0.21], "1100 to 1200": [5.6, 0.273, 0.6, 0.22], "1200 to 1300": [4.5, 0.193, 0.2, 0.19], "1300 to 1400": [4.7, 0.102, 0.1, 0.16], "1400 to 1500": [5.2, 0.092, 0.1, 0.14], "1500 to 1600": [3.5, 0.057, 0.0, 0.11], "1600 to 1700": [1.0, 0.021, 0.0, 0.05], "1700 to 1800": [0.2, 0.002, 0.0, 0.03], "1800 to 1900": [0.1, 0.0, 0.0, 0.02]}}, "notes_on_the_results": {"remarks": ["2 of the 6 melts ended with crystallites or stacked layers, and are left out."]}, "run_times": ["r²SCAN+rVV10 relaxation, perturbation theory and Allen–Feldman sums in our DFT code, 4 runs (100 atoms): 362 to 415 s each on 16 vCPUs (AMD EPYC)."]}